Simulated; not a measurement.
{"formula": "Ta2O5", "space_group": "C2/m", "property": "relaxed structure and formation energy", "method": {"name": "r²SCAN+rVV10", "program": "dft", "known_error": "On layered crystals in our tests, it missed measured formation enthalpies by 0.08 eV per atom and volumes by 1.9% on average. Its competing phases and elements may have used any of our builds. Put on one zero, their energies agreed within 0.13 meV per atom in nine of ten, but about one magnetic run in fifty ended in another state."}, "notes": ["The values with spin–orbit coupling rest on a further run, with no atom moved. All the others leave it out.", "The hull is built from a list of measured and predicted phases of these elements, in the same method. Most of those were relaxed by a learned potential and then loosely by DFT, which in a few left the potential's cell as it was.", "In our tests the cohesive energies of 22 transition metals missed by 0.4 eV per atom on average, and a compound carries its elements' errors in proportion.", "A label such as Ta1 counts that element's sites, in the structure's order.", "The formation energy is relative to bcc Ta and O₂ molecules.", "The gap in r²SCAN+rVV10 is typically 20 to 30% too narrow, by our tests."], "structure": {"cell": {"a": 38.951, "b": 3.83, "c": 3.868, "beta": 90.11}, "sites": [["Ta", "4i", 0.0487, 0, 0.0242], ["Ta", "4i", 0.2847, 0, 0.0279], ["Ta", "4i", 0.382, 0, 0.0299], ["O", "2a", 0, 0, 0], ["O", "4i", 0.0499, 0, 0.5059], ["O", "4i", 0.1049, 0, 0.9948], ["O", "4i", 0.2284, 0, 0.9971], ["O", "4i", 0.2834, 0, 0.51], ["O", "4i", 0.3333, 0, 0.0074], ["O", "4i", 0.3832, 0, 0.5119], ["O", "4i", 0.4383, 0, 0.0009]], "relaxed_in": "r²SCAN+rVV10", "before_relaxation": {"source": "a calculated one from the Materials Project", "space_group": "C2", "cell": {"a": 42.267, "b": 3.834, "c": 3.869, "beta": 92.32}, "sites": [["Ta", "4c", 0.0453, 0, 0.0173], ["Ta", "4c", 0.1109, 0.4973, 0.0363], ["Ta", "4c", 0.2012, 0.5093, 0.0862], ["O", "2a", 0, 0.0251, 0], ["O", "4c", 0.046, 0.9723, 0.5163], ["O", "4c", 0.0581, 0.491, 0.0206], ["O", "4c", 0.098, 0.9906, 0.0347], ["O", "4c", 0.1095, 0.476, 0.5395], ["O", "4c", 0.1562, 0.5096, 0.0656], ["O", "4c", 0.209, 0.5076, 0.5887], ["O", "4c", 0.2114, 0.0084, 0.0879]]}}, "values": {"formation_energy_eV_per_atom": -3.097, "energy_above_hull_meV_per_atom": 34, "cohesive_energy_eV_per_atom": 7.52, "band_gap_eV": 2.82, "gap_is_direct": false, "least_direct_gap_eV": 3.47, "density_g_per_cm3": 7.63, "volume_Å3_per_atom": 13.74, "magnetic_order": "none", "formation_energy_with_spin_orbit_eV_per_atom": -3.093, "band_gap_with_spin_orbit_eV": 2.8, "least_direct_gap_with_spin_orbit_eV": 3.41, "dimensions_of_bonding": 3, "is_polar": false, "nearest_neighbours_Å": {"Ta–O": 1.86}, "neighbours": {"Ta1, Ta2 and Ta3": "6 O at 1.86 to 2.20 Å [TaO₆ octahedron, uneven bonds, angles 75 to 105°]", "O1, O2, O5, O6 and O7": "2 Ta at 1.86 to 2.01 Å (175 to 180° apart)", "O3, O4 and O8": "3 Ta at 1.98 to 2.20 Å"}, "shortest_distances_of_other_pairs_Å": {"Ta–Ta": 3.32}, "lowest_mixture_of_other_formulas": [{"formula": "Ta12O29", "space_group": "C2/m", "share_of_atoms": 0.651, "formation_energy_eV_per_atom": -3.061, "structure_is_by_analogy": true}, {"formula": "Ta3O8", "space_group": "Pmma", "share_of_atoms": 0.349, "formation_energy_eV_per_atom": -2.886, "structure_is_from": "the Materials Project"}], "energy_above_that_mixture_meV_per_atom": -97}, "measured": ["Measured on Ta2O5 (phase not stated): band gap 4.0 eV (approximate).", "Measured on Ta2O5 (Amm2): band gap 4.0 eV (powder, diffuse reflectance).", "Measured on Ta2O5 (phase not stated): band gap 4.0 eV (n-type).", "Measured on Ta2O5 (rhombic): cohesive energy 7.1745 eV per atom (0 K).", "Measured on Ta2O5 (phase not stated): cohesive energy 7.16 eV per atom (atomization enthalpy at 298 K, from measured heats, thermochemical cycle).", "Measured on Ta2O5 (α, tetragonal): density 8.37 g/cm³.", "Measured on Ta2O5 (phase not stated): density 8.2 g/cm³ (given as specific gravity).", "Measured on Ta2O5 (orthorhombic): density 8.02 g/cm³ (theoretical density).", "Measured on Ta2O5 (phase not stated): formation enthalpy -489 kcal/mol (298 K).", "Measured on Ta2O5 (phase not stated): formation enthalpy -2060 kJ/mol.", "Measured on Ta2O5 (phase not stated): formation enthalpy -2090 kJ/mol (298 K).", "Measured on Ta2O5 (Pmmm): volume 12.73 Å³/atom (diffraction)."], "notes_on_the_results": {"notes": ["DFT reaches this structure both by itself and after a learned potential has taken the relaxation's first steps. No distortion of lower symmetry was looked for, except any that an order of spins or orbitals brings, so the crystal may be unstable against one.", "The crystal's relaxation began in space group C2 with 21 atoms in the primitive cell, and ended within 0.03 Å of the higher symmetry of space group C2/m.", "Through its 6 O, each Ta shares edges with 2 Ta, and corners with 5 Ta (Ta–O–Ta 150 to 180°).", "The crystal's strongest bonds, judged by their lengths, formed layers before its relaxation, and now form a three-dimensional network. A bond that joins them, Ta–O, has shortened from 3.78 to 2.20 Å.", "The crystal lies 34 meV per atom above another structure of this formula, one built by analogy with a form of Nb₂O₅, in space group C2/c. That structure has a formation energy of −3.132 eV per atom and 11.8 Å³ per atom, and is listed with 14 atoms in its primitive cell. On its own mesh of k-points, that structure's gap is 3.7 eV in r²SCAN+rVV10.", "No moments survive from a start with parallel spins.", "The band gap is indirect, from the zone-boundary point k = (0.5, 0.5, −0.5) to the zone-boundary point k = (1, 0, 0). The least direct gap lies at Γ. Here k is in the reciprocal axes of the conventional cell."]}, "run_times": {"relaxation_and_ground_state": ["The learned potential PET-MAD, first guess at the structure, which DFT may not use (21 atoms): 16 s on 4 vCPUs (Intel Xeon).", "r²SCAN+rVV10 single point, 2 runs (21 atoms, 49 k-points, spin-polarised): 9 to 10 s each on 16 vCPUs (AMD EPYC).", "r²SCAN+rVV10 single point (21 atoms, 25 k-points): 13 s on 4 vCPUs (AMD EPYC).", "r²SCAN+rVV10 relaxation, 4 runs (21 atoms): from 5 s (25 k-points, 2 steps) to 16 s (49 k-points, 8 steps) on 16 vCPUs (AMD EPYC), summing to 48 s.", "r²SCAN+rVV10 single point with band energies, 2 runs (21 atoms, 49 k-points): 7 s (bands at 18 k-points) and 17 s (bands at 87 k-points) on 16 vCPUs (AMD EPYC).", "r²SCAN+rVV10+SOC single point with band energies (21 atoms, 25 k-points, bands at 12 k-points): 19 s on 16 vCPUs (AMD EPYC).", "Together these used 31 vCPU-minutes."]}}